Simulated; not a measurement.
{"formula": "WNi6Ag", "space_group": "P4/mmm", "property": "magnetic moments under pressure", "method": {"name": "r²SCAN, from cells of slightly less and more volume with the shape and atoms relaxed, at 0 K", "program": "dft", "known_error": "In our tests of r²SCAN on three strongly magnetic metals, the net moment's fall with pressure was within 12% of the measured one in two of them, but three times too small in YFe₂, and in 29 crystals whose d ln m/d ln V was 1 or more, another meta-GGA found no magnetic order in half, and typically differed by a factor of two in the rest."}, "notes": ["The values leave out spin–orbit coupling."], "caution": "The crystal's structure or ground state is in some doubt; see the notes after the results.", "structure": {"cell": {"a": 3.62, "c": 7.212}, "sites": [["W", "1a", 0, 0, 0], ["Ni", "1c", 0.5, 0.5, 0], ["Ni", "1d", 0.5, 0.5, 0.5], ["Ni", "4i", 0, 0.5, 0.2381], ["Ag", "1b", 0, 0, 0.5]], "relaxed_in": "r²SCAN", "starting_structure": "a guess, made by putting other elements into a known structure and scaling its cell"}, "values": {"log_moment_slope_with_log_volume": null, "hydrostatic_bulk_modulus_GPa": 215}, "ground_state": {"method": "r²SCAN", "program": "dft", "energy_above_hull_meV_per_atom": 104, "magnetic_order": "antiferromagnetic", "kind_of_order_is_decided_in_this_method": false}, "notes_on_the_results": {"notes": ["With 2% less and more volume (steps of 0.02 in ln V), and the shape and atoms relaxed, in the same magnetic order, the pressure changes by +4.53 and −4.09 GPa, which is a bulk modulus of 215 GPa. Each 1% of volume changes a by 0.32% and c by 0.36%.", "The moments are too weak for a slope, at 0.045 μB per atom. From the squeezed cell to the stretched one, the integral of the spin density's size is 0.022, 0.045 and 0.059 μB per atom.", "The remaining notes are on the crystal's structure and ground state.", "The magnetic order is undecided, since the lowest states are too close to rank with confidence. Only some starts reach its moments, and DFT often gives such a metal moments that the real one lacks, so this one's may not be real."]}, "run_times": {"this_property": ["r²SCAN relaxation in a fixed cell, 9 runs (16 atoms, 490 k-points, spin-polarised): from 23 s (1 step) to 67 s (3 steps) on 16 vCPUs (AMD EPYC), summing to 6.2 min."]}}